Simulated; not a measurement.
{"formula": "Bi5V2O12", "space_group": "C2", "property": "dielectric response", "method": {"name": "r²SCAN+U (U = 1 eV on V) finite displacements for the vibrations and the Born charges, by forces and Berry phases, and HSE06 perturbation theory for the electronic permittivity, at 0 K, in its magnetic order", "program": "dft", "known_error": "In our tests of this method on magnetic insulators in which HSE06 gave a value, most of them with a U, the electronic permittivity was typically 5% from the measured one (12 crystals, whose mean errors reached 10%), and the static one typically 7% (15, many measured at room temperature, whose mean errors reached 21%)."}, "notes": ["r²SCAN can greatly overstate the polar distortion of a salt of Pb or Bi, and the frequencies and the static permittivity may then be well off.", "The indices and the reflectance, at normal incidence, hold well below the gap and above the vibrations, and the polarisability is by Clausius and Mossotti's relation. A single permittivity is a mean over directions, and the single index and the reflectance follow from the mean electronic permittivity. The principal indices are listed lowest first, and the birefringence is their spread.", "Tensors have x along a and y in the plane of a and b, and a Born tensor is that of the atom at its site's listed position, with a row for each direction of the field. An element's sites are numbered in the structure's order.", "The listed frequencies are harmonic, at Γ and transverse, with each degenerate set given once, and a negative one is imaginary. Stability away from Γ wasn't calculated.", "The values leave out spin–orbit coupling.", "The remaining notes are on the crystal's structure and ground state.", "r²SCAN+U can choose the wrong magnetic order, or give one to a crystal that really has none.", "A U can give moments to a compound with one d electron that really has none, as it does the metal SrVO₃, and VO₂, whose ions really pair.", "With a U, an order of the d orbitals can distort a crystal far more than it really does."], "caution": "Some of these results are doubtful; see the notes after them.", "structure": {"cell": {"a": 12.527, "b": 6.048, "c": 7.433, "beta": 107.02}, "sites": [["Bi", "2a", 0, 0, 0], ["Bi", "4c", 0.1853, 0.4959, 0.8571], ["Bi", "4c", 0.1881, 0.4968, 0.33], ["V", "2b", 0, 0.2025, 0.5], ["V", "2b", 0, 0.7362, 0.5], ["O", "4c", 0.0006, 0.0115, 0.6774], ["O", "4c", 0.0015, 0.4975, 0.3229], ["O", "4c", 0.1473, 0.259, 0.0756], ["O", "4c", 0.1497, 0.2609, 0.574], ["O", "4c", 0.1513, 0.7445, 0.0753], ["O", "4c", 0.1517, 0.7477, 0.5772]], "relaxed_in": "r²SCAN+U (U = 1 eV on V)", "starting_structure": "a calculated one from the Alexandria database"}, "values": {"static_permittivity": null, "electronic_permittivity": 6.45, "ionic_permittivity": null, "refractive_index": 2.54, "principal_refractive_indices": [2.45, 2.496, 2.67], "birefringence": 0.22, "reflectance_below_the_gap": 0.189, "electronic_polarisability_Å3_per_formula_unit": 41.5, "static_permittivity_tensor": null, "electronic_permittivity_tensor": [[7.01, 0, 0.35], [0, 6.23, 0], [0.35, 0, 6.12]], "born_charges_e": [{"site": "Bi1", "mean": 5.37, "tensor": [[5.93, 0, 0.26], [0, 4.99, 0], [0.29, 0, 5.18]]}, {"site": "Bi2", "mean": 4.73, "tensor": [[4.21, -0.15, 0.7], [-0.2, 4.55, 0.16], [0.12, 0, 5.42]]}, {"site": "Bi3", "mean": 5.05, "tensor": [[5.7, -0.11, -0.6], [-0.2, 4.66, -0.3], [-0.2, -0.08, 4.79]]}, {"site": "V1", "mean": 6.38, "tensor": [[7.56, 0, 0.57], [0, 6.07, 0], [0.66, 0, 5.51]]}, {"site": "V2", "mean": 4.72, "tensor": [[6.82, 0, 1.26], [0, 4.92, 0], [1.47, 0, 2.44]]}, {"site": "O1", "mean": -2.73, "tensor": [[-1.27, -0.33, 1.0], [-0.14, -2.77, 0.5], [0.98, 1.14, -4.16]]}, {"site": "O2", "mean": -2.66, "tensor": [[-3.52, 0.11, -0.29], [0.13, -2.41, -0.26], [-0.4, -0.14, -2.07]]}, {"site": "O3", "mean": -3.01, "tensor": [[-2.61, -0.18, -0.18], [-0.78, -3.53, -0.21], [0.06, 0, -2.89]]}, {"site": "O4", "mean": -3.22, "tensor": [[-4.85, -0.05, -0.59], [-0.48, -2.24, -0.15], [-0.76, -0.03, -2.57]]}, {"site": "O5", "mean": -3.14, "tensor": [[-2.75, -0.02, -0.13], [0.79, -3.84, 0.25], [-0.01, -0.12, -2.83]]}, {"site": "O6", "mean": -3.25, "tensor": [[-5.06, -1.0, -0.96], [-0.26, -2.43, -0.11], [-0.99, -0.27, -2.25]]}], "infrared_active_frequencies_cm-1": [-52, -49, 25, 35, 49, 72, 75, 86, 95, 100, 105, 111, 122, 128, 130, 141, 148, 154, 155, 178, 192, 210, 220, 240, 242, 255, 273, 278, 287, 291, 298, 301, 310, 319, 328, 332, 362, 372, 374, 381, 385, 421, 424, 448, 450, 482, 494, 519, 521, 555, 600, 625, 671, 735], "permittivity_that_each_adds": null, "other_optical_frequencies_cm-1": [], "highest_polar_longitudinal_frequency_cm-1": 744}, "ground_state": {"method": "r²SCAN+U", "program": "dft", "energy_above_hull_meV_per_atom": 79, "magnetic_order": "antiferromagnetic"}, "notes_on_the_results": {"notes": ["Perturbation theory here doesn't take r²SCAN with spin, so the electronic permittivity is HSE06's, on the same structure. The field's k-mesh was a little too coarse. So HSE06's response is corrected by half of the change that PBEsol+U shows from that mesh to a converged one, since HSE06's electronic permittivity changed by about that share in our tests. Uncorrected, the mean electronic permittivity is 6.36.", "The static permittivity is too unsure to count as a result. A vibration at Γ is imaginary, at 52i cm⁻¹, so in r²SCAN+U the crystal would distort, unless zero-point motion or heat holds it. The ions' response holds only at a minimum. Moving the atoms along the vibration at 52i cm⁻¹ would lower the space group to P1. From the electrons and the real vibrations alone, the static permittivity would be 55.0 along b, and from 48.5 to 66.9 in the plane of a and c, with a mean of 56.8. That leaves out a polar vibration that came out imaginary or at zero, so a real crystal's value may be far higher for a field along that vibration's dipole.", "The lowest optical vibration's kinetic energy is 61% Bi and 39% O, and the highest one's 91% O.", "By site, the lowest vibration's kinetic energy is 28% Bi1, 17% Bi3 and 15% Bi2.", "Where the gap without exact exchange is narrow or closed, as it is here, HSE06's electronic permittivity can be far off.", "For comparison, the crystal was relaxed again and calculated wholly in PBEsol, with a U of 2.4 eV on V. Its volume there is 1.2% smaller. Its gap on the k-mesh is then 1.38 eV. That gives a mean electronic permittivity of 8.13 and no firm static one, with the lowest vibration at 17 cm⁻¹. That relaxation, and any run in PBEsol with phonons or Berry phases, count in this record's times, but not in its values.", "The remaining notes are on the crystal's structure and ground state.", "The crystal's relaxation began in space group C2/m with 19 atoms in the primitive cell, and didn't keep that symmetry."]}, "run_times": {"this_property": ["r²SCAN+U finite-difference Γ-point phonons with their ground state (38 atoms, 30 k-points, spin-polarised): 2.3 h on 16 vCPUs (AMD EPYC).", "r²SCAN+U single point with Berry-phase polarisation, 58 runs (38 atoms, 5×5×5 k-mesh, spin-polarised): 5.8 to 12 min each on 32 vCPUs (AMD EPYC), summing to 8.2 h.", "HSE06 single point (38 atoms, 12 k-points, spin-polarised): 11 min on 16 vCPUs (AMD EPYC).", "HSE06 DFPT permittivity and Born charges with their ground state (38 atoms, 12 k-points, spin-polarised): 92 min on 32 vCPUs (AMD EPYC).", "PBEsol+U single point, 4 runs (38 atoms, spin-polarised): from 17 s (24 k-points) to 29 s (81 k-points) on 16 vCPUs (AMD EPYC), summing to 98 s.", "PBEsol+U search for the lowest filling of the orbitals (38 atoms, 9 k-points, spin-polarised, light settings): 2.2 min on 4 vCPUs (AMD EPYC).", "PBEsol+U single point with band energies, 4 runs (38 atoms, spin-polarised): from 79 s (81 k-points, bands at 44 k-points) to 1.8 min (81 k-points, bands at 62 k-points) on 16 vCPUs (AMD EPYC), summing to 6.1 min.", "PBEsol+U DFPT permittivity and Born charges with their ground state (38 atoms, 12 k-points, spin-polarised): 7.3 min on 16 vCPUs (AMD EPYC).", "PBEsol+U DFPT permittivity and Born charges with their ground state (38 atoms, 48 k-points, 288-point k-mesh for the field's response in a reduced basis, spin-polarised): 43 min on 32 vCPUs (Intel Xeon).", "PBEsol+U relaxation (38 atoms, 24 k-points, spin-polarised, 8 steps): 38 s on 16 vCPUs (AMD EPYC).", "PBEsol+U DFPT Γ-point phonons, permittivity and Born charges with their ground state (38 atoms, 48 k-points, further k-points of its own for the field's response, spin-polarised): 10 min on 16 vCPUs (AMD EPYC).", "Together these used 382 vCPU-hours."]}}